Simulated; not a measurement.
{"formula": "Ag4Au3Zn4", "space_group": "Imm2", "property": "Mössbauer parameters", "of": {"nucleus": "197Au"}, "method": {"name": "r²SCAN", "program": "dft", "known_error": "Those of linear gold(I) were 11 to 38% too small, and those of square-planar gold(III) up to 1.9 mm/s off, most of all where the measured one is near zero."}, "notes": ["Spin–orbit coupling is left out, which can move the gradients at and beside Au. In our tests it moved some heavy elements' by next to nothing, and Bi's in Bi₂Se₃ by over half."], "caution": "Some of these results are doubtful; see the notes after them.", "structure": {"cell": {"a": 2.92, "b": 4.377, "c": 28.105}, "sites": [["Ag", "2a", 0, 0, 0], ["Ag", "2a", 0, 0, 0.1826], ["Ag", "2b", 0, 0.5, 0.309], ["Ag", "2b", 0, 0.5, 0.8627], ["Au", "2a", 0, 0, 0.4523], ["Au", "2a", 0, 0, 0.7174], ["Au", "2b", 0, 0.5, 0.5937], ["Zn", "2a", 0, 0, 0.5426], ["Zn", "2b", 0, 0.5, 0.1269], ["Zn", "2b", 0, 0.5, 0.4033], ["Zn", "2b", 0, 0.5, 0.7696]], "relaxed_in": "r²SCAN", "starting_structure": "a calculated one from the Alexandria database"}, "values": {"sites": {"Au1": {"isomer_shift_mm_per_s": null, "quadrupole_splitting_mm_per_s": 0.62, "Vzz_1e21_V_per_m2": 5.77, "asymmetry": 0.34, "Vzz_axis": "along b"}, "Au2": {"isomer_shift_mm_per_s": null, "quadrupole_splitting_mm_per_s": 1.02, "Vzz_1e21_V_per_m2": 8.78, "asymmetry": 0.77, "Vzz_axis": "along c"}, "Au3": {"isomer_shift_mm_per_s": null, "quadrupole_splitting_mm_per_s": null}}}, "ground_state": {"method": "r²SCAN", "program": "dft", "energy_above_hull_meV_per_atom": 41, "magnetic_order": "none"}, "notes_on_the_results": {"notes": ["The parameters are for atoms at rest. Velocities are for the γ ray of 77.3 keV. The splitting has the sign of eQVzz, for the ground level's tabulated quadrupole moment Q of +547 mb (Stone, IAEA, INDC(NDS)-0833, 2021). A site's number counts its element's sites in the structure's order.", "At Au1 the isomer shift comes out as +1.77 mm/s.", "At Au1, a coarser mesh of k-points changes the quadrupole splitting by 0.11 mm/s.", "At Au2 the isomer shift comes out as +1.38 mm/s.", "At Au2, a coarser mesh of k-points changes the quadrupole splitting by 0.08 mm/s.", "At Au3 the isomer shift comes out as +1.58 mm/s.", "At Au3 the quadrupole splitting comes out as 0.57 mm/s in size. That isn't given as a value, since a coarser mesh of k-points changes it by 0.13 mm/s.", "By Löwdin's projections in the DFT code, Au1's d orbitals hold 9.78 electrons, and dxy + dx²−y² − (dxz + dyz)/2 − dz² is +0.01, with z along the axis of Vzz; Au2's d orbitals hold 9.79 electrons, and dxy + dx²−y² − (dxz + dyz)/2 − dz² is −0.01, with z along the axis of Vzz. These counts move charge from anions to cations, so they compare only between sites with like neighbours, and to about 0.03 electron. A positive imbalance makes Vzz more positive, but uneven p orbitals, which aren't counted, often outweigh it.", "The isomer shift is against a source in Pt, from the density at the nucleus by a straight line that is fitted to the measured shifts of 12 sites. It misses those by nearly a fifth of their range, so the shift isn't given as a value."]}, "run_times": {"this_property": ["r²SCAN single point with electric field gradients (11 atoms, 1,152 k-points): 4.1 min on 4 vCPUs (Intel Xeon).", "r²SCAN single point with electric field gradients on a coarser k-mesh as a check (11 atoms, 480 k-points): 86 s on 4 vCPUs (Intel Xeon).", "r²SCAN single point (11 atoms, 480 k-points): 2.6 min on 4 vCPUs (Intel Xeon).", "Together these used 33 vCPU-minutes."]}}